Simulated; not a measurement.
{"formula": "PbGaBrCl4", "space_group": "C2/m", "property": "electric field gradients and quadrupole couplings", "method": {"name": "r²SCAN+rVV10", "program": "dft", "known_error": "In our tests on 74 crystals, 83 quadrupole couplings of various elements lay typically 10% from the measured ones, and within 25% four times in five, though small ones can be far off."}, "notes": ["The gradients are for atoms at rest. Vzz is the tensor's principal value of largest size. A coupling is the size of eQVzz/h, for the isotope's tabulated quadrupole moment Q (Stone, IAEA, INDC(NDS)-0833, 2021). A site's number counts its element's sites in the structure's order.", "Spin–orbit coupling is left out, which can move the gradients at and beside Pb. In our tests it moved some heavy elements' by next to nothing, and Bi's in Bi₂Se₃ by over half.", "We haven't compared a gradient at Pb with measurement, so the known error doesn't cover it.", "The remaining notes are on the crystal's structure and ground state.", "Without spin–orbit coupling, the gap in r²SCAN+rVV10 of a halide of Tl or Pb is typically about 10% too narrow.", "With spin–orbit coupling a gap in r²SCAN+rVV10 is usually too narrow, so it needn't be nearer the real one than the gap without."], "structure": {"cell": {"a": 11.52, "b": 9.194, "c": 9.511, "beta": 112.37}, "sites": [["Pb", "4i", 0.0629, 0, 0.2388], ["Ga", "4i", 0.3556, 0, 0.6519], ["Br", "4i", 0.1734, 0, 0.0205], ["Cl", "4i", 0.1583, 0, 0.6242], ["Cl", "4i", 0.3439, 0, 0.4173], ["Cl", "8j", 0.0372, 0.3165, 0.2144]], "relaxed_in": "r²SCAN+rVV10", "starting_structure": "a calculated one from the Alexandria database"}, "values": {"sites": {"Pb": {"Vzz_1e21_V_per_m2": 23.6, "asymmetry": 0.73}, "Ga": {"Vzz_1e21_V_per_m2": -2.25, "asymmetry": 0.36, "isotope": "69Ga", "quadrupole_coupling_size_MHz": 9.29, "highest_NQR_line_MHz": 4.74}, "Br": {"Vzz_1e21_V_per_m2": -18.3, "asymmetry": 0.4, "isotope": "79Br", "quadrupole_coupling_size_MHz": 137, "highest_NQR_line_MHz": 70.1}, "Cl1": {"Vzz_1e21_V_per_m2": 17.3, "asymmetry": 0.1, "Vzz_axis": "towards a neighbouring Ga", "isotope": "35Cl", "quadrupole_coupling_size_MHz": 34.2, "highest_NQR_line_MHz": 17.1}, "Cl2": {"Vzz_1e21_V_per_m2": 16.3, "asymmetry": 0.2, "Vzz_axis": "towards a neighbouring Ga", "isotope": "35Cl", "quadrupole_coupling_size_MHz": 32.3, "highest_NQR_line_MHz": 16.2}, "Cl3": {"Vzz_1e21_V_per_m2": 17.9, "asymmetry": 0.24, "Vzz_axis": "towards a neighbouring Ga", "isotope": "35Cl", "quadrupole_coupling_size_MHz": 35.4, "highest_NQR_line_MHz": 17.9}}}, "ground_state": {"method": "r²SCAN+rVV10", "program": "dft", "energy_above_hull_meV_per_atom": 43, "magnetic_order": "none"}, "notes_on_the_results": {"notes": ["By Löwdin's projections, Cl1's p orbital along the axis of Vzz holds 1.62 electrons, and the two across it 1.90 each on average; Cl2's p orbital along the axis of Vzz holds 1.62 electrons, and the two across it 1.88 each on average; Cl3's p orbital along the axis of Vzz holds 1.60 electrons, and the two across it 1.90 each on average. These counts move charge from anions to cations, so they compare only between sites with like neighbours, and to about 0.03 electron. In our tests such counts followed large changes of a gradient, but not always those of about 10%."]}, "run_times": {"this_property": ["r²SCAN+rVV10 single point with electric field gradients (14 atoms, 100 k-points): 11 s on 16 vCPUs (Intel Xeon).", "r²SCAN+rVV10 single point (14 atoms, 100 k-points): 17 s on 16 vCPUs (Intel Xeon).", "Together these used 7.5 vCPU-minutes."]}}